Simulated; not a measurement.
{"step": "WHCl5* → WCl5* + H*", "face": "W(110)", "about": "Part of a network of reactions for the thermal atomic layer deposition of W on itself. The slab was cut from the crystal at rev-vdW-DF2's lattice (a = 3.172 Å), and is 6.7 Å thick, with its lowest 50% of atoms held. In rev-vdW-DF2's tests of this slab with Cl, CO and an adatom, a finer k-mesh than the energies' moved an energy of adsorption by up to 0.04 eV (2.1%), a wider cell (where the site was the same) by 0.010 eV (0.5%), and more held layers by 0.02 eV (0.8%), where the percentages are of those energies' mean size.", "method": "Plane-wave PAW DFT in our DFT code. rev-vdW-DF2 made the structures and vibrations, from starts that learned potentials proposed, and r²SCAN+rVV10, optB88-vdW and RPBE are single points on those structures. optB88-vdW is close kin to rev-vdW-DF2, so their agreement shows little, and RPBE has no dispersion, so it binds large fragments too weakly. A star marks what is adsorbed. Each fragment is alone in its cell on a clean face, where a film that grows is crowded and rough. Energies are electronic, with no zero-point energy unless they say so. The slab is W64, with its lowest 32 atoms held, in a cell of 1.14 nm² by 25 Å, with a dipole correction. Its k-mesh is 3×3 for structures and 3×3 for energies, which are extrapolated from a Gaussian smearing of 0.2 eV. Each energy had a search for lower electronic states. rev-vdW-DF2's also tested for a magnet, and the other methods have spin only where it found one. Wavenumbers are with the slab held still, so by the reduced mass the stretch of a bond to one of its atoms is too low, by up to about half where that atom is much the lighter. Reactants and products are each at their lowest found, and apart, from runs that aren't among those timed here. For a metal complex that any cycle doses, a whole silane, H2, O2, O3 and N2O, that is only among the forms in which it lands from the gas. Atoms count as bonded within 1.22 times the sum of their covalent radii plus 0.1 Å, and hollows of different stacking aren't told apart.", "search": "The learned potential PET-MAD began 18 scans and 40 guesses with the bonds half made, and refined the lowest, which it also tried at 24 other places. Another learned potential climbed from 32 copies of the lowest tops. DFT tried 4 of the lowest paths, and a lower one may exist. Moves between sites and conformers are taken to be faster than the step. One calculator jumped between all these structures, which is the likely cause of any warning on its trajectory's energy.", "known_errors": ["Against 15 barriers of small molecules on Ru, Rh, Ir and NiAl, derived from measurements (three are those of functionals that match molecular beams, one of them RPBE), the mean absolute error was 0.41 eV (46% of the mean size) in rev-vdW-DF2, 0.50 (55%) in r²SCAN+rVV10, 0.35 (39%) in optB88-vdW and 0.16 (18%) in RPBE. On average rev-vdW-DF2 put the 7 from the gas 0.56 eV (77%) too low, the 5 splittings on the surface 0.29 eV (31%) too low and the 3 recombinations 0.28 eV (22%) too high. In rev-vdW-DF2, 29 differences between them of over 0.2 eV (0.87 on average) were 58% off, and 86% had the right sign. So rev-vdW-DF2 missed our pass mark (0.2 eV and 25%, with differences under 50% off and 85% right in sign). RPBE met it. Trends between faces are barely tested. No measured case had a halogen, a precursor or a large ligand, or was on Mo or a silicide.", "In all 26 whole reactions that were checked against tabulated enthalpies (of metal halides, carbonyls and RuO₄), all four methods put the way from the gaseous precursor to the film too far uphill, by a mean 1.6 to 1.9 eV a molecule (47% to 57% of the mean size). Their spread doesn't show this error, and how it's shared among the steps is unknown.", "A random 162 steps were searched again on PET-MAD alone, about three times as hard and from another seed. In rev-vdW-DF2 its top was over 0.1 eV lower (about 14% of a typical barrier) in 24, and that much higher in 11. Only 10 of the lower ones were converged saddles that lead to the products, and those were at most 0.5 eV lower.", "As a test of the program alone, VASP made r²SCAN+rVV10 single points on the same structures for 1099 steps of smaller fragments without spin. Its barriers differed from our DFT code's by a mean 0.004 eV (0.6% of their mean size), and by at most 0.03."], "outcome": "The top is a saddle that was converged on DFT's forces, with a negative curvature along its mode. DFT relaxations from its two sides gave the structures before and after it. Those could stop at 0.05 eV/Å, so either may be a shelf and no true minimum. The saddle's mode hardly changes the reacting W–H distance, so it's mainly another motion, such as a turn, a slide or an approach to the slab.", "top_above_the_reactants_eV": {"rev-vdW-DF2": 0.0, "r²SCAN+rVV10": 0.13, "optB88-vdW": 0.01, "RPBE": 0.03, "range": "0.13 eV, of values near zero (0.13 eV without RPBE)"}, "reaction_energy_eV": {"rev-vdW-DF2": -1.28, "r²SCAN+rVV10": -1.26, "optB88-vdW": -1.24, "RPBE": -1.3, "range": "0.06 eV, 5% of their mean size (0.04 eV without RPBE)", "signs": "agree"}, "rates": {"about": "By transition-state theory, at kT/h over the highest in free energy of the top and the two sides, with no tunnelling, diffusion or count of equivalent paths. Where two fragments meet, a constant is per site, and is to be multiplied by both coverages. The adsorbate's atoms vibrate harmonically on a rigid slab, with imaginary modes and those under 50 cm⁻¹ raised to that, which understates the entropy of what is loosely bound.", "°C": [200, 300, 400], "forward": {"rev-vdW-DF2_zero_point_change_to_the_top_eV": -0.03, "rev-vdW-DF2_prefactor_over_the_top_at_300_°C_per_s": "6.2e+12", "log10_rate_constant_per_s": {"rev-vdW-DF2": [13.0, 13.0, 13.0], "r²SCAN+rVV10": [11.7, 11.9, 12.1], "optB88-vdW": [13.0, 13.0, 13.0], "RPBE": [12.7, 12.7, 12.8], "range": [1.3, 1.1, 0.9], "range_without_RPBE": [1.3, 1.1, 0.9]}}, "backward": {"rev-vdW-DF2_zero_point_change_to_the_top_eV": 0.03, "rev-vdW-DF2_prefactor_over_the_top_at_300_°C_per_s": "4.0e+12", "log10_rate_constant_per_s": {"rev-vdW-DF2": [-1.5, 1.0, 2.7], "r²SCAN+rVV10": [-2.6, 0.1, 2.0], "optB88-vdW": [-1.0, 1.4, 3.0], "RPBE": [-2.0, 0.6, 2.4], "range": [1.6, 1.3, 1.0], "range_without_RPBE": [1.6, 1.3, 1.0]}}}, "in_rev-vdW-DF2": {"apart": {"WHCl5*": "W to 3 W; Cl to 2 W (×2); Cl to 1 W (×2); H to 3 W", "WCl5*": "W to 4 W; Cl to 1 W (×2); Cl to 2 W (×2)", "H*": "H to 3 W"}, "along_the_path": {"before": {"eV_against_the_top_on_the_structures_mesh": 0.0, "parting_W1–H7_Å": 1.83, "bonded": "W to 3 W; Cl to 1 W (×2); Cl to 2 W (×2); H to 3 W"}, "top": {"eV_against_the_top_on_the_structures_mesh": 0.0, "parting_W1–H7_Å": 1.83, "bonded": "W to 3 W; Cl to 1 W (×2); Cl to 2 W (×2); H to 3 W"}, "after": {"eV_against_the_top_on_the_structures_mesh": -0.54, "parting_W1–H7_Å": 2.76, "bonded": "W to 3 W; Cl to 1 W (×2); Cl to 2 W (×2); H to 3 W"}}, "at_the_top": {"bonds_to_the_slab_Å": {"W1–W(s)": [2.58, 3.14, 3.15], "Cl2–W(s)": [2.55], "Cl4–W(s)": [2.56, 2.57], "Cl5–W(s)": [2.55], "Cl6–W(s)": [2.56, 2.57], "H7–W(s)": [1.86, 1.86, 2.1]}, "own_bonds_Å": {"W1–Cl2": 2.39, "W1–Cl3": 2.34, "W1–Cl4": 2.67, "W1–Cl5": 2.39, "W1–Cl6": 2.67, "W1–H7": 1.83}, "bader_charge_e": -1.87, "bader_charges_e": {"W1": 1.35, "Cl2": -0.53, "Cl3": -0.52, "Cl4": -0.56, "Cl5": -0.53, "Cl6": -0.56, "H7": -0.52}, "work_function_eV": {"clean": 5.02, "with_it": 5.37}, "d_band_centre_of_the_bonded_atoms_when_clean_eV": 0.0, "largest_move_of_a_slab_atom_Å": 0.14, "wavenumbers_cm-1": "250i 39 48 84 91 109 127 144 150 157 168 173 192 200 244 245 293 299 341 1593 1594", "structure_Å": "W1 0.00 0.00 2.33; Cl2 2.31 0.55 2.66; Cl3 -0.76 0.54 4.47; Cl4 -0.18 2.66 2.16; Cl5 0.25 -2.36 2.66; Cl6 -2.57 -0.72 2.16; H7 0.82 -0.58 0.79; W(s) 2.18 0.50 0.11; W(s) -0.73 0.52 -0.09; W(s) 0.26 -2.21 0.11; W(s) 1.21 3.08 0.03; W(s) -1.58 3.09 0.06; W(s) -3.44 0.46 0.06; W(s) -2.50 -2.16 0.03"}}, "doubts": ["Some of these results are doubtful; see the notes after them."], "notes_on_the_results": {"doubts": ["WHCl5* has a pose 0.27 eV lower in rev-vdW-DF2 that counts as broken, though its W–Cl distance is only 3.20 Å, so its energy depends on where a bond is taken to end."]}, "run_times": ["a search for a fragment's poses with the learned potential PET-MAD (71 atoms): 636 s on 16 vCPUs (AMD EPYC).", "a search for a step's saddles with the learned potential PET-MAD (71 atoms): 1,408 s on 16 vCPUs (AMD EPYC).", "rev-vdW-DF2 search for a saddle and its ends in our DFT code, with the learned potential PET-MAD choosing the steps, 2 runs (71 atoms): 1,296 to 13,098 s each on 16 vCPUs (AMD EPYC, Intel Xeon).", "rev-vdW-DF2 relaxation of a slab in our DFT code (64 atoms): 78 s on 16 vCPUs (Intel Xeon).", "rev-vdW-DF2 single point on a slab in our DFT code, with a search for lower electronic states, 3 runs (64 to 71 atoms): 122 to 519 s each on 16 vCPUs (AMD EPYC, Intel Xeon).", "r²SCAN+rVV10 single point on a slab in our DFT code, with a search for lower electronic states, 2 runs (64 to 71 atoms): 134 to 151 s each on 16 vCPUs (AMD EPYC).", "optB88-vdW single point on a slab in our DFT code, with a search for lower electronic states, 2 runs (64 to 71 atoms): 45 to 120 s each on 16 vCPUs (AMD EPYC, Intel Xeon).", "RPBE single point on a slab in our DFT code, with a search for lower electronic states, 2 runs (64 to 71 atoms): 29 to 60 s each on 16 vCPUs (AMD EPYC).", "searches for saddles and their ends with a learned potential, and not DFT (71 atoms): 25 s on one shared H100.", "rev-vdW-DF2 force constants of an adsorbate by finite differences in our DFT code, 2 runs (71 atoms): 790 to 842 s each on 16 vCPUs (Intel Xeon)."]}